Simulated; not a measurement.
{"formula": "La2MgVO6", "space_group": "R-3", "property": "magnetic ground state among collinear orders", "method": {"name": "r²SCAN+U (U = 1 eV on V)", "program": "dft", "known_error": "On oxides and halides with a U in our tests, it told rightly whether a magnet has a net moment or is an antiferromagnet in 158 of 184, missed measured ordered moments by 0.3 μB on average, and gave an order to 10 of 11 that really have none. Its competing phases and elements may have used one too. Put on one zero, their energies agreed within 0.13 meV per atom in nine of ten, but about one magnetic run in fifty ended in another state."}, "notes": ["The moments are spins alone, and a site's is that within a sphere whose radius is about 0.4 of its atom's shortest bond.", "A U can give moments to a compound with one d electron that really has none, as it does the metal SrVO₃, and VO₂, whose ions really pair."], "caution": "Some of these results are doubtful; see the notes after them.", "values": {"magnetic_order": "ferromagnetic", "kind_of_order_is_decided_in_this_method": true, "net_moment_μB_per_formula_unit": 1.0, "magnetisation_T": 0.098, "site_moments_μB": {"V": 0.79}, "list_of_orders": [{"order": "parallel spins", "energy_meV_per_magnetic_atom": 0}, {"order": "spins opposed in 1/6 of the V–V pairs at 5.47 Å", "energy_meV_per_magnetic_atom": 1.3}, {"order": "spins opposed in 1/3 of the V–V pairs at 5.47 Å", "energy_meV_per_magnetic_atom": 2.6}, {"order": "spins opposed in 2/3 of the V–V pairs at 5.47 Å", "energy_meV_per_magnetic_atom": 4.1}, {"order": "spins opposed in all of the V–V pairs at 5.47 Å", "energy_meV_per_magnetic_atom": 4.3}]}, "structure": {"cell": {"a": 5.574, "c": 13.274}, "sites": [["La", "6c", 0, 0, 0.2503], ["Mg", "3a", 0, 0, 0], ["V", "3b", 0, 0, 0.5], ["O", "18f", 0.01, 0.4384, 0.2475]], "relaxed_in": "r²SCAN+U (U = 1 eV on V)", "starting_structure": "a calculated one from the Materials Project"}, "ground_state": {"method": "r²SCAN+U", "program": "dft", "energy_above_hull_meV_per_atom": 0}, "notes_on_the_results": {"notes": ["By their coarse meshes of k-points, the list's energies can be several meV off.", "This is the lowest state found from six collinear starts. The list's distances and energies, per V, are from rougher runs with fewer k-points, on the structure relaxed from parallel spins. With the full k-points, and relaxed only where that promised a gain, the best other state of short period lies 2.6 meV per V higher. An order that turns over less often, as with two layers up and two down, lies closer to parallel spins, at +1.3 meV per V with the full k-points, but isn't counted as the best other state. The list leaves out the state without moments, which lies at +726.", "The electrons with a U may settle in several states, and this is the lowest that a search found in this cell."]}}